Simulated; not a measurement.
{"formula": "FePd3", "space_group": "R-3m", "property": "magnetic ground state among collinear orders", "method": {"name": "r²SCAN", "program": "dft", "known_error": "On metals of V to Ni other than oxides and halides in our tests, it told rightly whether a magnet has a net moment or is an antiferromagnet in 82 of 96, made strong magnets' net moments 14% too large on average, and gave moments to 13 of 22 that have no magnetic order. Its competing phases and elements may have used any of our builds. Put on one zero, their energies agreed within 0.13 meV per atom in nine of ten, but about one magnetic run in fifty ended in another state."}, "notes": ["The moments are spins alone, and a site's is that within a sphere whose radius is about 0.4 of its atom's shortest bond.", "A label such as Pd1 counts that element's sites, in the structure's order.", "Moments that are too large can reverse the polarisation's sign, as they do in iron.", "r²SCAN puts the magnetic metals Cr, Fe and Co too low in energy beside many of their compounds, so one that has been made can seem unstable, most of all where that element is among its competing phases.", "In our tests r²SCAN made most magnetic metals' net moments too large, a few by over half. A weak moment can be several times too large, and even a large one may not be real."], "caution": "Some of these results are doubtful; see the notes after them.", "values": {"magnetic_order": "ferromagnetic", "kind_of_order_is_decided_in_this_method": true, "net_moment_μB_per_formula_unit": 4.08, "magnetisation_T": 0.83, "site_moments_μB": {"Fe": 3.31, "Pd1": 0.23, "Pd2": 0.33}, "spin_polarisation_at_fermi_level_percent": -55, "list_of_orders": [{"order": "parallel spins", "energy_meV_per_magnetic_atom": 0}, {"order": "spins opposed in none of the Fe–Fe pairs at 2.76 Å and all at 8.89 Å", "energy_meV_per_magnetic_atom": 4.8}, {"order": "spins opposed in 1/3 of the Fe–Fe pairs at 2.76 Å and 1/6 at 8.89 Å", "energy_meV_per_magnetic_atom": 123}, {"order": "spins opposed in 1/3 of the Fe–Fe pairs at 2.76 Å and 5/6 at 8.89 Å", "energy_meV_per_magnetic_atom": 124}]}, "measured": ["Measured on FePd3 (Cu3Au (L1_2) type, ordered, Pm-3m): ordered moment 3 μB (for Fe, extrapolated to 0 K, neutron diffraction and magnetization).", "Measured on FePd3 (Cu3Au type, Pm-3m): ordered moment 2.7 μB (for Fe).", "Measured on FePd3 (Cu3Au type, Pm-3m): ordered moment 2.86 μB (for Fe).", "Measured on FePd3 (Cu3Au type, Pm-3m): saturation moment per atom 1 μB (approximate value).", "Measured on FePd3 (Pm-3m): saturation moment per atom 1.147 μB (experimental moment per unit cell).", "Measured on FePd3 (Pm-3m): saturation moment per atom 1.09 μB (experimental moment per formula unit).", "Measured on FePd3 (Cu3Au type (L1_2), Pm-3m): saturation moment per atom 0.975 μB.", "Measured on Pd3Fe (Cu3Au type, Pm-3m): saturation moment per atom 1.1 μB (polycrystal, atomically ordered, extrapolated to 0 K, magnetisation)."], "structure": {"cell": {"a": 2.755, "c": 26.262}, "sites": [["Fe", "3a", 0, 0, 0], ["Pd", "3b", 0, 0, 0.5], ["Pd", "6c", 0, 0, 0.2551]], "relaxed_in": "r²SCAN", "starting_structure": "a calculated one from the Alexandria database"}, "ground_state": {"method": "r²SCAN", "program": "dft", "energy_above_hull_meV_per_atom": 64}, "notes_on_the_results": {"notes": ["By their coarse meshes of k-points, the list's energies can be several meV off.", "The polarisation is averaged over about 0.1 eV, and is negative since it favours the minority spin.", "Another structure of this formula, one from the Materials Project in space group Pm-3m, lies 62 meV per atom below the crystal.", "This is the lowest state found from nine collinear starts. The list's distances and energies, per Fe, are from rougher runs with fewer k-points, on the structure relaxed from parallel spins. With the two compared states relaxed and with the full k-points, the best other state lies 8.8 meV per Fe higher. The list leaves out further states, from +208 up."]}}